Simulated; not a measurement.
{"formula": "Li2U3V2O15", "space_group": "I4_1/amd", "property": "effective masses", "method": {"name": "r²SCAN without spin–orbit coupling or phonons, as the bare bands' conductivity masses, averaged over each edge's carriers at 300 K", "program": "The DFT code and BoltzTraP2 26.3.1"}, "notes": ["A carrier's mass is the harmonic mean over directions.", "The distance to the next band is the least at one k-point, among the states within 0.1 eV of the edge.", "A density-of-states mass gives the effective density of states at 300 K, and can lie under the conductivity mass where a band isn't parabolic.", "Values are capped at 50 mₑ. A heavier mass is only rough, and the interpolation's noise can make it far too light.", "In reality an actinide's 5f bands are much changed by spin–orbit coupling and by correlation, which are left out, so the figures for any edge that is made of them are only a rough guide.", "Coordinates of k are in the reciprocal axes of the conventional cell.", "The remaining notes are on the crystal's structure and ground state.", "Where empty 5f levels set the gap, that in r²SCAN can be far narrower than a hybrid functional's, and we haven't tested it against measurement.", "With spin–orbit coupling a gap in r²SCAN is usually too narrow, so it needn't be nearer the real one than the gap without."], "caution": "Some of these results are doubtful; see the notes after them.", "values": {"electron_mass_mₑ": "over 50", "electron_masses_by_direction_mₑ": {"in the ab plane": "over 50", "along c": "over 50"}, "electron_density_of_states_mass_mₑ": 35, "effective_density_of_conduction_states_at_300_K_per_cm3": 5.1e+21, "conduction_bottom_at": "Γ", "distance_to_the_next_conduction_band_eV": 0.0, "hole_mass_mₑ": 16, "hole_masses_by_direction_mₑ": {"in the ab plane": 12, "along c": "over 50"}, "hole_density_of_states_mass_mₑ": 19, "effective_density_of_valence_states_at_300_K_per_cm3": 2.1e+21, "valence_top_at": "near k = (0.42, 0.42, 0.7)", "distance_to_the_next_valence_band_eV": 0.0}, "structure": {"origin_choice": 2, "cell": {"a": 7.36, "c": 24.672}, "sites": [["Li", "8e", 0, 0.25, 0.0307], ["U", "4a", 0, 0.75, 0.125], ["U", "8e", 0, 0.25, 0.2895], ["V", "8e", 0, 0.25, 0.1568], ["O", "4b", 0, 0.25, 0.375], ["O", "8e", 0, 0.25, 0.8017], ["O", "16h", 0, 0.0049, 0.2875], ["O", "16h", 0, 0.059, 0.1178], ["O", "16h", 0, 0.0737, 0.548]], "relaxed_in": "r²SCAN", "starting_structure": "a calculated one from the Materials Project"}, "ground_state": {"method": "r²SCAN", "program": "dft", "energy_above_hull_meV_per_atom": 0, "magnetic_order": "none"}, "notes_on_the_results": {"notes": ["Electrons, whose edge lies at Γ: 220 mₑ in the ab plane and 370 along c, with a harmonic mean of 260. Their density-of-states mass, with all bands and valleys, is 34.7 mₑ. At the edge's own wavevector, the next band lies 0.01 eV higher. Among the states within 0.1 eV of the edge, that vertical distance falls to zero.", "Holes, whose edge lies at a point near k = (0.42, 0.42, 0.7): 11.6 mₑ in the ab plane and 53 along c, with a harmonic mean of 15.7. Their density-of-states mass, with all bands and valleys, is 19.3 mₑ. At the edge's own wavevector, the next band lies 0.01 eV lower. Among the states within 0.1 eV of the edge, that vertical distance falls to zero.", "The interpolation failed our checks on a uniform k-mesh of 100 points, so these masses are from one of 243, with any finer points near the band edges.", "The remaining notes are on the crystal's structure and ground state.", "The ground state's band edges weren't searched for again with spin–orbit coupling, so its gap with that may be too wide."], "on_the_method": {"known_error": "We have no test on bands as narrow as its electrons' and holes', whose masses depend strongly on the functional, and whose real carriers often hop as small polarons."}}, "run_times": {"this_property": ["r²SCAN single point with band energies, 10 runs (44 atoms, 3×3×3 k-mesh): from 14 s (bands at 16 k-points) to 1.8 min (bands at 320 k-points) on 16 vCPUs (AMD EPYC), summing to 11 min.", "r²SCAN single point with band energies, 2 runs (44 atoms, 3×3×3 k-mesh, bands at 1 k-point): 22 s each on 4 vCPUs (AMD EPYC).", "BoltzTraP2, band interpolation and Boltzmann transport, 2 runs (44 atoms, 30 bands): 7 s (101 irreducible k-points) and 7 s (399 irreducible k-points) on 4 vCPUs.", "Together these used 2.9 vCPU-hours."]}}